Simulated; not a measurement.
{"formula": "CsH2PO4", "space_group": "P2_1", "property": "large polarons", "method": {"name": "r²SCAN, by Fröhlich's model and Feynman's solution of it, from the band masses, the Born charges and the vibrations at Γ", "program": "dft", "known_error": "In our tests on six simple semiconductors and halides, the electrons' coupling lay within 20% of the value that follows from measurements in five (listed by Devreese, arXiv:cond-mat/0004497) and was half of it in CuCl (whose measured phonon we took from memory), and holes, edges of d or f bands and compounds of Pb, Bi or Po weren't tested."}, "notes": ["Masses are in electron masses, at the polar phonons' energy from each band edge, and α is the Fröhlich coupling. The model leaves out short-range forces, which can trap a carrier whatever its α.", "Here k is in the reciprocal vectors of the cell that is given.", "The remaining notes are on the crystal's structure and ground state.", "The gap in r²SCAN is typically 20 to 30% too narrow, by our tests."], "caution": "Some of these results are doubtful; see the notes after them.", "values": {"electron_frohlich_coupling": 3.69, "electron_polaron_binding_meV": 172, "electron_polaron_mass_m_e": 1.1, "hole_frohlich_coupling": 15.7, "hole_polaron_binding_meV": null, "hole_polaron_mass_m_e": null, "mean_longitudinal_polar_phonon_meV": 44}, "structure": {"cell": {"a": 4.917, "b": 6.312, "c": 7.988, "beta": 108.83}, "sites": [["Cs", "2a", 0.0235, 0, 0.2648], ["H", "2a", 0.1771, 0.4931, 0.3542], ["H", "2a", 0.5146, 0.2337, -0.0284], ["P", "2a", 0.4719, 0.9871, 0.7622], ["O", "2a", 0.1515, 0.9944, 0.6761], ["O", "2a", 0.3923, 0.4956, 0.392], ["O", "2a", 0.4135, 0.2964, 0.1211], ["O", "2a", 0.413, 0.6988, 0.1323]], "relaxed_in": "r²SCAN", "starting_structure": "a measured one, of the deuterated compound, from the Crystallography Open Database"}, "ground_state": {"method": "r²SCAN", "program": "dft", "energy_above_hull_meV_per_atom": 0, "magnetic_order": "none"}, "notes_on_the_results": {"notes": ["ε∞ is 2.31 and ε₀ is 5.77, and 1/ε∞ − 1/ε₀, as a mean over directions, is 0.259. The longitudinal polar modes that screen most lie between 12 and 158 meV. One mean stands for them only roughly.", "Electrons, at Γ: the conductivity mass is 0.48, and α uses ⟨√m⟩² = 0.48. Summed over the polar modes, α is 3.69, and with a mean phonon of 44 meV the length √(ħ/2mω) is 13.5 Å. The polaron is bound by 172 meV, and its mass is 1.1.", "Holes, at the zone-boundary point k = (0.5, 0, 0): the conductivity mass is 6.9, and α uses ⟨√m⟩² = 8.7. Summed over the polar modes, α is 15.68, and with a mean phonon of 44 meV the length √(ħ/2mω) is 3.1 Å. The polaron is bound by 1280 meV, and its mass is 22000. With the band's anisotropy, the coupling is taken to add to the polaron's mass as α = 20.53 would in a round band. By direction and band, the masses run from about 3.2 to 31 or more, so one mass stands for them only roughly. The polaron's binding and mass count as no value, since so strongly coupled a carrier may well trap itself and hop, which a large polaron's model doesn't describe."]}, "run_times": {"this_property": ["r²SCAN DFPT Γ-point phonons, permittivity and Born charges with their ground state (16 atoms, 40 k-points, further k-points of its own for the field's response): 33 s on 16 vCPUs (AMD EPYC).", "r²SCAN single point with band energies, 2 runs (16 atoms, 40 k-points, bands at 105 k-points): 9 to 10 s each on 16 vCPUs (AMD EPYC).", "Together these used 14 vCPU-minutes."]}}